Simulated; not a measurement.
{"formula": "NaLiLa2S4", "space_group": "Imma", "property": "spin–orbit splittings at the band edges", "method": {"name": "r²SCAN with spin–orbit coupling", "program": "dft", "known_error": "In our tests on 11 semiconductors with no atom heavier than tellurium, r²SCAN's split-off energies were typically 5% under the measured ones (in Carrier and Wei, arXiv:cond-mat/0403409), while its gaps are usually too narrow, and its spin splittings have had only one test against measurement (Sakano et al., arXiv:1205.3005)."}, "notes": ["The bands, and so the gap, were made self-consistent with spin–orbit coupling, with no atom moved.", "The crystal has an inversion, which with time reversal keeps every level twofold, so no band's spins are split.", "The remaining notes are on the crystal's structure and ground state.", "The gap in r²SCAN is typically 20 to 30% too narrow, by our tests."], "values": {"r²SCAN_gap_without_the_coupling_eV": 2.7, "r²SCAN_gap_with_the_coupling_eV": 2.67, "valence_top_at": "Γ", "conduction_bottom_at": "Γ", "valence_split_off_energy_eV": 0.1, "valence_spin_splitting_meV": 0, "valence_spin_splitting_coefficient_α_eV_Å": 0, "conduction_spin_splitting_meV": 0, "conduction_spin_splitting_coefficient_α_eV_Å": 0}, "structure": {"cell": {"a": 8.23, "b": 8.284, "c": 11.689}, "sites": [["Na", "4c", 0.25, 0.25, 0.25], ["Li", "4a", 0, 0, 0], ["La", "4b", 0, 0, 0.5], ["La", "4d", 0.25, 0.25, 0.75], ["S", "8h", 0, 0.0068, 0.7479], ["S", "8i", 0.2474, 0.25, 0.5031]], "relaxed_in": "r²SCAN", "starting_structure": "a calculated one from the Alexandria database"}, "ground_state": {"method": "r²SCAN", "program": "dft", "energy_above_hull_meV_per_atom": 50, "magnetic_order": "none"}, "notes_on_the_results": {"notes": ["Without the coupling, the valence edge at Γ has three levels within 34 meV. With it, the second pair of levels there lies 21 meV lower than the first, and the third 115 meV lower. That fits one threefold level which the crystal field has split, with a split-off energy of 102 meV, though the levels' orbitals weren't examined.", "Without the coupling, the conduction edge isn't a threefold level that lies clear of the other bands, so it gets no split-off energy."]}, "run_times": {"this_property": ["r²SCAN+SOC single point with band energies (16 atoms, 3×3×3 k-mesh, with a search for the band edges over many further k-points): 7 s on 16 vCPUs (AMD EPYC)."]}}